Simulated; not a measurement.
{"formula": "Ru2Ge3", "space_group": "Pbcn", "property": "point defect", "of": {"defect": "As on Ge's site", "site": ["Ge", "8d", 0.074, 0.2158, 0.9591]}, "method": {"name": "r²SCAN supercell at one k-point, searched from several starting structures in PBEsol, corrected for its size, and set against HSE06's band edges, with the energies of the states that are stable or nearly so from a larger supercell of 160 atoms", "program": "VASP 6.6.1, with our DFT code for the band edges and the permittivity, and pydefect 0.10.1 for the correction", "known_error": "Twenty donors' levels were 0.15 eV from measured ones on average, but the seven deeper than 0.1 eV were 0.4 off and the worst 1.4; formation energies were 0.5 eV off for Schottky and Frenkel pairs, nearly all in halides, and a like calculation of neutral oxygen vacancies was 0.8 eV off; those tests had no larger supercell."}, "notes": ["Only the nearest neighbours are listed, so longer bonds may be left out. An element's sites are numbered in the order in which the structure lists them.", "The remaining notes are on the crystal's structure and ground state.", "In an intermetallic compound, boride, carbide or silicide of a transition metal, the gap in r²SCAN can be too wide as well as too narrow."], "caution": "Some of these results are doubtful; see the notes after them.", "structure": {"cell": {"a": 11.462, "b": 9.248, "c": 5.726}, "sites": [["Ru", "4c", 0, 0.0434, 0.25], ["Ru", "4c", 0, 0.5741, 0.25], ["Ru", "8d", 0.2462, 0.1877, 0.2414], ["Ge", "8d", 0.074, 0.2158, 0.9591], ["Ge", "8d", 0.1344, 0.3989, 0.4025], ["Ge", "8d", 0.1749, 0.0666, 0.5878]], "relaxed_in": "r²SCAN", "starting_structure": "a calculated one from the Materials Project"}, "values": {"host_band_gap_eV": 0.87, "stable_charges": [1, 0], "transition_levels": [{"charges": "+1/0", "above_valence_band_eV": 0.86, "below_conduction_band_eV": 0.01, "kind": "shallow donor"}], "formation_energy_with_fermi_level_at_valence_band_top_eV": {"+1": 0.01, "0": 0.88}, "formation_energy_with_fermi_level_in_mid_gap_eV": 0.45, "growth_for_these_energies": {"favours_the_defect": "most", "chemical_potentials_from_elements_at_0_K_eV": {"As": -0.68, "Ge": -0.54}, "in_equilibrium_with": ["elemental Ru", "solid RuAs₂ from the Materials Project"]}}, "ground_state": {"method": "r²SCAN", "program": "our DFT code", "energy_above_hull_meV_per_atom": 0, "magnetic_order": "none"}, "notes_on_the_results": {"notes": ["Charges from +1 to −1 were calculated, in a supercell of 80 atoms whose images lie 10.9 Å apart. There, at one mean-value k-point, away from Γ, VASP relaxed 51 defect structures with PBEsol, and then, with r²SCAN, the best at each charge that the defect held. A relaxation stops, often at its first step in the second functional, once it is predicted to gain under 4 meV more in the first or 8 meV in the second, and that gain is counted. One that runs out of steps may have up to 50 meV left. The size correction (after Kumagai and Oba) uses a static permittivity of 57 to 106 by axis, from our DFT code's perturbation theory with r²SCAN. That functional gives this crystal a direct gap of only 0.53 eV, so the permittivity is a rough one, from a coarse k-mesh that avoids the points of high symmetry. Each of three sites of Ge had its own search through the charges. The numbers here are for the site Ge1, on which the defect costs least in r²SCAN, to within 0.05 eV, at a charge of +1.", "Aligned by the mean electrostatic potential, HSE06's valence-band top lies 0.12 eV below r²SCAN's, and its conduction-band bottom 0.21 eV above r²SCAN's, whose gap is 0.54 eV with the supercell's settings. Unless it is said below, a deep level stays put while those edges move, so its depth changes by that edge's shift.", "With r²SCAN, VASP also relaxed the states that are stable or nearly so in a larger supercell, of 160 atoms whose images lie 14.7 Å apart, and corrected them likewise. That changed their energies by 0.00 eV at +1. The results include those changes, while the structures and any other state's energy are the first cell's. Counting from the valence-band top, the first cell alone gave (+1/0) shallow, under 0.01 eV from the conduction-band bottom by a hydrogen-like model.", "The level (+1/0) is shallow: no deeper state of its electron was found by a search that began in PBEsol, and a hydrogen-like model with a calculated band mass of 2 free-electron masses binds it by under 0.01 eV.", "At a charge of +1, it has 5 Ru at 2.42 to 2.70 Å and 3 Ge at 2.78 to 2.95 Å, where Ge had 5 Ru at 2.44 to 2.81 Å and 3 Ge at 2.79 to 2.95 Å.", "This method can miss carriers that trap themselves on low-spin Co in its oxides, so it may miss one on Ru here, and a shallow level may in truth be deep. At a charge of −1 the extra electrons spread widely from each of the search's usual starting structures that settled in PBEsol, whose conduction band lies too low. So four distorted starting structures were relaxed again at a k-point where that band lies 0.10 eV higher. None gave a settled structure with those electrons localised in the gap. A DX centre isn't ruled out.", "The levels on the other sites are only for information, and are from r²SCAN's energies in the first supercell, counted from HSE06's valence-band top. On Ge2 it costs 0.04 eV more in mid-gap, and has (+1/0) shallow, under 0.01 eV from the conduction-band bottom by a hydrogen-like model. On Ge3 it costs 0.10 eV more in mid-gap, and has (+1/0) shallow, under 0.01 eV from the conduction-band bottom by a hydrogen-like model."]}, "run_times": {"this_property": ["Our DFT code, r²SCAN single point (40 atoms, 16 k-points): 32 s on 4 vCPUs (AMD EPYC).", "Our DFT code, HSE06 single point with band energies (40 atoms, 16 k-points, bands at 4 k-points): 6.2 min on 32 vCPUs (AMD EPYC).", "Our DFT code, r²SCAN single point with band energies (40 atoms, 32 k-points, bands at 4 k-points): 18 s on 16 vCPUs (AMD EPYC).", "Our DFT code, r²SCAN DFPT permittivity and Born charges with their ground state (40 atoms, 16 k-points): 25 min on 16 vCPUs (AMD EPYC).", "Our DFT code, r²SCAN DFPT Γ-point phonons with their ground state (40 atoms, 16 k-points): 6.5 h on 16 vCPUs (AMD EPYC).", "pydefect, finite-size charge corrections, 51 runs: 2 to 3 s each on 4 vCPUs, summing to 1.9 min.", "Its runs, timed or not, include those on the perfect crystal, and any on an element, but not those behind its hull of competing phases."]}}